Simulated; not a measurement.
{"formula": "NdMo2SbO9", "space_group": "C2/c", "property": "band gap under pressure", "method": {"name": "r²SCAN, from cells of slightly less and more volume with the shape and atoms relaxed, at 0 K", "program": "our DFT code", "known_error": "In our tests of r²SCAN on nine mostly stiff crystals without moments, the gap's dE/d ln V was on average 1.0 eV from the measured one and its dE/dP 7 meV per GPa, though a soft crystal's error per GPa can be many times that; none of those tests used our PAW files with 4f in the core."}, "notes": ["With 4f held in the core, the band edges are those of the other electrons, and the real crystal may have a 4f level between them.", "The slopes leave out spin–orbit coupling, which can change them.", "The remaining notes are on the crystal's structure and ground state.", "Nd is calculated as trivalent, with its 4f electrons held in the core, so their moment and levels are left out. Its PAW file is pslibrary's, regenerated with an added f projector that was set by agreement with VASP.", "The gap in r²SCAN is usually too narrow, but the 4f levels that are left out, above all Pr's and Tb's, can really lie inside a wide gap, and make the real one narrower still.", "The ground state's values with spin–orbit coupling are our DFT code's without it, plus the changes that VASP finds in r²SCAN, since our DFT code can't add it with our PAW files that hold 4f electrons in the core."], "structure": {"cell": {"a": 13.111, "b": 14.446, "c": 10.925, "beta": 123.66}, "sites": [["Nd", "4e", 0, 0.1242, 0.25], ["Nd", "4e", 0, 0.674, 0.25], ["Mo", "8f", 0.1547, 0.1055, 0.0279], ["Mo", "8f", 0.2476, 0.1872, 0.6975], ["Sb", "8f", 0.1344, 0.4856, 0.537], ["O", "8f", 0.0182, 0.4433, 0.5994], ["O", "8f", 0.079, 0.0172, 0.9008], ["O", "8f", 0.0861, 0.2114, 0.9417], ["O", "8f", 0.1229, 0.2618, 0.28], ["O", "8f", 0.1413, 0.0863, 0.178], ["O", "8f", 0.1419, 0.1615, 0.5125], ["O", "8f", 0.1807, 0.2658, 0.7557], ["O", "8f", 0.1899, 0.4084, 0.9267], ["O", "8f", 0.206, 0.4199, 0.1966]], "relaxed_in": "r²SCAN", "starting_structure": "a calculated one from the Materials Project"}, "values": {"gap_slope_with_pressure_meV_per_GPa": -39.0, "gap_slope_with_log_volume_eV": 1.78, "least_direct_gap_slope_with_log_volume_eV": 1.8, "hydrostatic_bulk_modulus_GPa": 45.7}, "ground_state": {"method": "r²SCAN", "program": "our DFT code", "energy_above_hull_meV_per_atom": 0, "band_gap_eV": 3.5, "band_gap_with_spin_orbit_eV": 3.49, "magnetic_order_without_4f_moments": "none"}, "notes_on_the_results": {"notes": ["With 2% less and more volume (steps of 0.02 in ln V), and the shape and atoms relaxed, the pressure changes by +0.94 and −0.88 GPa, which is a bulk modulus of 45.7 GPa. Each 1% of volume changes a by 0.18%, b by 0.39% and c by 0.31%, and the angles too.", "The r²SCAN gap changes by −34 meV when squeezed and by +37 meV when stretched, so dE/d ln V is 1.78 eV and dE/dP is −39.0 meV per GPa.", "The least direct gap changes by −35 meV when squeezed and by +37 meV when stretched, so its dE/d ln V is 1.80 eV and its dE/dP is −39.5 meV per GPa."]}, "run_times": {"this_property": ["Our DFT code, r²SCAN relaxation in a fixed cell, 9 runs (52 atoms, 48 k-points): from 94 s (5 steps) to 6.8 min (7 steps) on 16 vCPUs (Intel Xeon), summing to 30 min.", "Our DFT code, r²SCAN single point with band energies, 3 runs (52 atoms, 12 k-points, bands at 47 k-points): 27 to 95 s each on 16 vCPUs, summing to 2.9 min.", "Together these used 8.7 vCPU-hours."]}}